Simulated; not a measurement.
{"formula": "SnW(PO4)2", "space_group": "C2/m", "property": "a calculation that gave no result", "of": {"calculation": "magnetocrystalline anisotropy", "settings": {"functional": "r2SCAN", "self-consistent": false}}, "method": {"name": "magnetocrystalline anisotropy, for the crystal as relaxed in r²SCAN+U (U = 3 eV on W)", "program": "dft"}, "notes": ["The remaining notes are on the crystal's structure and ground state.", "The gap in r²SCAN+U may be too narrow, but a U on Mo or W can also open a gap in a crystal that is really a metal.", "The magnetic orders were compared without spin–orbit coupling, which is strong on W, and can change which is lowest.", "r²SCAN+U can choose the wrong magnetic order, or give one to a crystal that really has none."], "caution": "The crystal's structure or ground state is in some doubt; see the notes after the results.", "structure": {"cell": {"a": 8.071, "b": 5.328, "c": 7.459, "beta": 92.21}, "sites": [["Sn", "2a", 0, 0, 0], ["W", "2c", 0, 0, 0.5], ["P", "4i", 0.364, 0, 0.7217], ["O", "4i", 0.24, 0, 0.5588], ["O", "4i", 0.2903, 0, 0.9039], ["O", "8j", 0.0269, 0.2614, 0.2983]], "relaxed_in": "r²SCAN+U (U = 3 eV on W)", "starting_structure": "a calculated one from the Alexandria database"}, "ground_state": {"method": "r²SCAN+U", "program": "dft", "energy_above_hull_meV_per_atom": 39, "magnetic_order": "antiferromagnetic"}, "notes_on_the_results": {"notes": ["The anisotropy is not settled, since second variation couldn't be solved, and self-consistent runs alone aren't made for an order of so low a symmetry. The finest k-mesh has 54 points, with a smearing of 0.05 eV.", "The remaining notes are on the crystal's structure and ground state.", "The lowest calculated mixture of competing phases rests on the fitted energy of W, with which that metal's compounds are usually off by 0.1 eV for each of its atoms, and seldom by over 0.3. Alloys and other metal-rich compounds of W are left out in r²SCAN+U, and one of them might lower the mixture."]}, "run_times": {"this_calculation": ["r²SCAN single point with force-theorem magnetic anisotropy, stopped by an error (24 atoms, 45 k-points, spin-polarised): 47 s on 16 vCPUs (AMD EPYC).", "r²SCAN single point, 2 runs (24 atoms, spin-polarised): 31 s (54 k-points) and 34 s (45 k-points) on 16 vCPUs (AMD EPYC).", "pymatgen, Ewald sums of magnetic dipoles: 2 s on 4 vCPUs (AMD EPYC).", "Together these used 30 vCPU-minutes."]}}